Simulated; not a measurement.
{"formula": "CaPt12B6", "space_group": "R-3m", "property": "optical response and colour of a metal", "method": {"name": "r²SCAN", "program": "dft", "known_error": "In our tests on 21 metals, its reflectance near 633 nm missed the measured one by 4 percentage points in the median, but by 19 to 28 in copper, TiN and AuAl₂, and in an earlier test by 38 in VN."}, "notes": ["The spectrum is that of independent particles, without local fields or spin–orbit coupling. The free electrons' damping isn't calculated, but taken as 0.1 eV. The transitions between bands are smeared by 0.1 eV, and their lifetimes, which would smooth peaks and dips, are left out.", "A reflectance is a flat surface's at normal incidence, and the colour is that of its mirror reflection in daylight. They and ε are means over polarisations. The film is free-standing and has that mean ε, and the sunlight is AM1.5G. The sphere is far smaller than the wavelength, and a value for a range is a mean over photon energy.", "The lowest plasmon is taken as the first energy at which ε₁ rises through zero with an ε₂ under 2, or under 5 if that zero is sharp."], "values": {"unscreened_plasma_energy_of_free_electrons_eV": 3.33, "least_unscreened_plasma_energy_over_polarisations_eV": 2.94, "polarisation_of_plasmon_and_onset": "across c", "lowest_plasmon_eV": null, "interband_onset_eV": null, "reflectance_percent": {"450 nm": 48, "550 nm": 52, "633 nm": 52, "650 nm": 52}, "permittivity_at_633_nm": {"ε1": 1.4, "ε2": 19}, "interband_ε2": {"0.5 eV": 49, "0.75 eV": 49, "1 eV": 29, "1.25 eV": 30, "1.5 eV": 22, "2 eV": 19, "3 eV": 11, "5 eV": 6.2}, "colour_CIELAB": {"L*": 77, "a*": 0, "b*": 3, "C*": 3}, "sunlight_absorbed_by_an_opaque_piece_percent": 44, "daylight_through_a_10_nm_film_percent": 26, "width_of_hyperbolic_range_eV": 0.0, "absorption_of_a_small_sphere_in_water_um2_per_um3": {"400 to 700 nm": 17, "700 to 1350 nm": 5.8}, "mean_interband_ε2_from_800_to_2500_nm": 36}, "structure": {"cell": {"a": 11.011, "c": 7.975}, "sites": [["Ca", "3a", 0, 0, 0], ["Pt", "18g", 0.3764, 0, 0.5], ["Pt", "18h", 0.0959, 0.9041, 0.3738], ["B", "18h", 0.1188, 0.8812, 0.668]], "relaxed_in": "r²SCAN", "starting_structure": "a guess, made by putting other elements into another crystal's structure, and relaxing or resizing it with learned potentials"}, "ground_state": {"method": "r²SCAN", "program": "dft", "energy_above_hull_meV_per_atom": 131, "magnetic_order": "none"}, "notes_on_the_results": {"notes": ["The free electrons' plasma energy is 3.33 eV (3.5 across c and 2.9 along c). The plasmon is given for light polarised across c, where the crystal conducts best. That polarisation's ε₁ first rises through zero at 1.12 eV, but with an ε₂ of 24 that is too damped to count as a plasmon. That polarisation has no plasmon up to 24 eV.", "For light polarised across c, the ε₂ of the transitions between bands is already over 1 at 0.3 eV, the lowest energy that is looked at, so no onset is given.", "At 633 nm, by axis, ε is 3.6 + 20i across c and −3.1 + 18i along c. Depending on the polarisation, it reflects 51% across c and 55% along c, a contrast of 5 points by the unrounded values.", "The absorption of a small sphere of it in water has no strong, clear peak between 0.5 and 5 eV, but rises to 55 μm² per μm³ by 5 eV. The sphere's plasmon needs ε₁ near −3.5 and a small ε₂.", "From 1.39 eV to 2.19 eV, ε₁ is negative for one polarisation and positive for another, and that is the widest of several such stretches. But to count as hyperbolic it has to be larger in size than ε₂ in both, and no such range is 0.05 eV wide. Within that stretch it comes nearest at 1.88 eV, where ε is 4.0 + 19i across c and −3.9 + 18i along c."]}, "run_times": {"this_property": ["r²SCAN single point with independent-particle optics (19 atoms, 208 k-points, 274 bands, k·p interpolation between the k-points): 11 min on 4 vCPUs (Intel Xeon)."]}}